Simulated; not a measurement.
{"formula": "Ca3Rh2In2", "space_group": "Pbcm", "property": "orbital make-up of the electronic states", "method": {"name": "r²SCAN, with Löwdin's projections of the states", "program": "our DFT code", "known_error": "In our tests on 61 crystals, our DFT code and VASP agreed within 0.05 eV on a centre and 1 point on a share nine times in ten, but another choice of orbitals often changes a share by 10 to 60% of itself, and typically moves a centre by 0.1 eV, or by 0.3 for an early metal's d and 0.7 for a metal's p."}, "notes": ["Our DFT code projects the states on free atoms' orbitals, made orthogonal by Löwdin's method, and our own script averages over energy, so counts and shares are approximate.", "A shell's centre is the mean energy of the middle 80% of its filled states, over all its element's atoms, and its marks are the means around their 10% and 90% points. Its count includes its share of the bonds, so a formally empty shell has one too.", "Energies are from the Fermi level, and states are counted down to −12 eV, or −17 for In 5s and In 5p. A shell may have gaps between its marks, so its centre is a mean and needn't be a level. Weight in a distant band can pull a mark far out, and the centre too.", "Densities of states are of both spins, and are converged to about 5%, except beside narrow peaks and in dips. Those at the Fermi level are averaged over about 0.1 eV, so beside a steep edge they take in its tail.", "The rest of the states lies in shells that aren't named, such as most elements' outer s, or in no orbital, as between the atoms. Most metals' empty p shells aren't projected on, so their neighbours' counts and shares take in part of that weight.", "The empty d shell of Ca is projected on for the shares, and not for the counts.", "The d shell of Ca is wide enough to take in part of the neighbours' states, so its weight at the Fermi level can be too high.", "These states are calculated without spin–orbit coupling, which would split In 5p."], "structure": {"cell": {"a": 5.898, "b": 8.106, "c": 14.313}, "sites": [["Ca", "4d", 0.1183, 0.2401, 0.25], ["Ca", "8e", 0.3488, 0.5999, 0.0919], ["Rh", "8e", 0.1453, 0.5353, 0.5923], ["In", "4c", 0.125, 0.25, 0], ["In", "4d", 0.3679, 0.8974, 0.25]], "relaxed_in": "r²SCAN", "starting_structure": "a calculated one from the Alexandria database"}, "values": {"filled_shells": {"Rh 4d": {"electrons_per_atom": 8.8, "centre_eV": -1.84, "lower_mark_eV": -2.9, "upper_mark_eV": -1.0}, "In 5s": {"electrons_per_atom": 1.5, "centre_eV": -5.68, "lower_mark_eV": -6.7, "upper_mark_eV": -2.2}, "In 5p": {"electrons_per_atom": 2.6, "centre_eV": -1.98, "lower_mark_eV": -3.3, "upper_mark_eV": -0.3}}, "states_at_the_fermi_level_per_eV_per_atom": 0.52, "mean_states_per_eV_per_atom_in_ranges_from_the_fermi_level": {"−1.5 to 0 eV": 0.74, "−0.3 to 0 eV": 0.48, "0 to 0.3 eV": 0.69, "0 to 1.5 eV": 0.54}, "shares_at_the_fermi_level_percent": {"In 5p": 41, "Rh 4d": 23, "Ca 3d": 23, "In 5s": 2, "the rest": 11}, "states_at_the_fermi_level_per_eV_per_atom_of_its_element": {"Ca 3d": 0.27, "Rh 4d": 0.42, "In 5s": 0.045, "In 5p": 0.74}}, "ground_state": {"method": "r²SCAN", "program": "our DFT code", "energy_above_hull_meV_per_atom": 0, "magnetic_order": "none"}, "notes_on_the_results": {"notes": ["Within 1.5 eV of the Fermi level the density of states, per eV and atom and averaged over about 0.1 eV, is highest (2.67) at the lower end of that range. Within 1.5 eV of the Fermi level it is lowest (0.32) at +0.60 eV."]}, "run_times": {"this_property": ["Our DFT code, r²SCAN single point with density of states, 2 runs (28 atoms, 90 k-points, 440-point k-mesh for the density of states): 3.1 to 5.4 min each on 16 vCPUs (Intel Xeon).", "Of these, the runs added for the analysis of the shells (methods run: r²SCAN) used 49 vCPU-minutes.", "Of these, the runs added for the analysis of the Fermi level (methods run: r²SCAN) used 87 vCPU-minutes.", "A calculation may also rest on runs that weren't added for it."]}}